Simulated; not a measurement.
{"reaction": "[B(C₆H₆O₇)(OH)(H₂O)] ⇌ [B(C₆H₅O₇)(OH)]⁻ + H₂O + H⁺", "what": "Loss of a proton from B(III) with 1 × citrate, at a net charge of 0", "ligand": {"name": "citrate", "as_a_neutral_molecule": "C₆H₈O₇", "SMILES_without_its_movable_protons,_and_with_its_donors_numbered": "[O-:1]C(CC([O-:4])=[O:5])(CC([O-:6])=[O:7])C([O-:2])=[O:3]"}, "about": "An equilibrium in water at 25 °C and infinite dilution, of the sort that decides what wet etches, cleans and polishes dissolve and keep in solution. A complex here has one central atom, and is given in its lowest form found, with whatever number of bound waters that has. Ions and ligands are crossed to fill series, so many of these species would really precipitate, polymerise or react further, or form too slowly to be seen, and none of that is considered.", "series": ["Loss of a proton from M(III) with 1 × citrate, at a net charge of 0", "Loss of a proton from B(III) with 1 × L, at a net charge of 0", "Loss of a proton from B(III) with n × citrate, at a net charge of 0", "Loss of a proton from B(III) with 1 × citrate, at a net charge of q"], "method": {"solvent": "There are two models of the water, both inside a continuum. The fuller one gives each solute 12 explicit outer waters, beyond any that are bound to its centre. The other has no outer waters. The continuum has no hydrogen bonds, and hydrates small or highly charged ions too weakly, so without outer waters a reaction that neutralises charge is often too favourable by many powers of ten.", "structures": "The learned potential OrbMol-v2, with a cheap continuum and corrections from DFT, searched the number of bound waters, the donors, the protons' places, the shape and the conformation. The lowest forms were then relaxed in B3LYP-D4 by PySCF, in C-PCM water with SMD's radii, with def2-SVP on H to F, def2-TZVP on heavier atoms (less the main groups' f functions), and diffuse functions on N, chalcogens and halogens. They were ranked by their free energy in ωB97M-V, the main method, less 8 kJ/mol for each bound water, which is our estimate of its gain from outer waters. The lowest was given outer waters, as were any close second and any likely form with one or two more bound waters, which may last only among outer ones. The lowest of those was then taken, by that method and the potential's vibrations, or by DFT's own where those were in doubt. It's used in every method. The model with no outer waters uses the form from which that cluster was begun, which needn't be its own lowest. Except under its clusters, a species is described below as it is with no outer waters.", "outer_waters": "The learned potential searched about 250 arrangements of the outer waters on that form, and B3LYP-D4 relaxed the whole of the likeliest cluster in which the solute keeps its protons and ligands. Its vibrations are from one-sided differences of DFT's forces, less the potential's estimate of their anharmonic error. A solute X has the chemical potential of X(H₂O)₁₂, less that of (H₂O)₁₂ at a twelfth of the liquid's concentration. One minimum so stands for the liquid's many arrangements. Bound waters may come off as it relaxes, which leaves more than 12 outer ones, and those further ones are subtracted at water's own chemical potential. The solute's conformation isn't searched again among the waters, so it may keep an inner hydrogen bond that they would really open. A free ligand, or an ion with only water's ligands, usually has the mean of two or three independent searches. Any CCSD(T) value with outer waters is ωB97M-V's, plus what CCSD(T) changes in the reaction without them, in which each proton is for this counted as H₃O⁺ less H₂O. There is none if a species has another form among the waters.", "free_energies": "All methods share the terms for nuclear motion: a rigid rotor with B3LYP-D4's unscaled harmonic vibrations, from differences of its forces, with Grimme's free-rotor entropy for modes under about 100 cm⁻¹. Small imaginary wavenumbers, which waters' nearly free turns often give, count as real. The terms include the spin's multiplicity and the symmetry number, which for a complex and its clusters is that of its donors on the nearest ideal polyhedron, halved if it's chiral and its ligand isn't. A linear complex has the whole molecule's, if that is larger. Other forms, conformers and orbital degeneracy aren't counted. Solutes are at 1 mol/L, and water is the pure liquid.", "energies": "Final energies are single points by PySCF, in the def2-TZVPD basis with density fitting, in SMD's continuum of water at 25 °C, with SMD18's radii for Br and I and at least 2 Å for each metal. Elements past Kr have def2's scalar-relativistic core potentials, and there is no other relativity, no spin–orbit coupling and no counterpoise correction. The second continuum is C-PCM, with 1.2 times the van der Waals radii (1.32 Å for H, and at least 2.4 Å for metals) and no surface tensions. The values in a vacuum are on the same structures. There most ions with two or more negative charges don't bind their last electrons, which only the basis holds in. CCSD(T) is a composite estimate of its basis limit in a vacuum, with ωB97M-V's solvation energy added: Hartree–Fock in quadruple zeta, MP2's correlation extrapolated from triple and quadruple zeta (both by PySCF), and Psi4's DLPNO-CCSD(T) less its local MP2 in triple zeta, with its normal cut-offs, but for a tight one on pairs and looser ones on triples. The bases are jun-cc-pV(n+d)Z for H, B to F and Al to Cl, cc-pwCVnZ for the d block, and aug-cc-pwCVnZ less its highest diffuse shell for the heavier p block, with core potentials from Cu on. The d block's outer cores and the heavier p block's d shells are correlated, and other cores are frozen. On 14 small reactions of ours, the local approximation was 0.014 eV (0.6% of their mean size) from canonical CCSD(T) on average, and at most 0.04 eV (3%), and bound every complex a little too weakly.", "water": "With outer waters, a water molecule's chemical potential is the step from (H₂O)₁₂ to (H₂O)₁₃, by the means of about 16 searches of each. Without them, it's that of one molecule in the continuum, at 55.34 mol/L.", "protons": "With outer waters, the proton's chemical potential is calculated, as the step from (H₂O)₁₂ to H⁺(H₂O)₁₂. Without them it isn't calculated: its hydration free energy is −1112.5 kJ/mol, which Tissandier and colleagues derived from measurements (as given by Kelly, Cramer and Truhlar, J. Phys. Chem. B 111, 408).", "properties": "Charges, spins and Wiberg's bond orders are of ωB97M-V's orbitals in SMD, in intrinsic atomic orbitals that are built on the free atoms' Hartree–Fock orbitals. The frontier levels are that calculation's too, where the lowest empty one is often a diffuse state, and the dipole is about the centre of mass.", "tests": "Of 464 species that were searched again with twice the starts, 13 came out over 14 kJ/mol lower with outer waters, which is 2.5 powers of ten in a constant, and 13 as much higher. The largest fall was 25 kJ/mol. Of 925 searches of outer waters on ions that had several, 1 ended over 25 kJ/mol above their middle one, or the lower of two. Such a stray is left out, but wouldn't be noticed in a complex with a ligand, which nearly always has only one. In 189 reactions with no outer waters, ωB97M-V/def2-QZVPPD was 2.9 kJ/mol from the main method on average (4.2% of their free energies' mean size). In 189 reactions with no outer waters, ωB97M-V by Psi4 was 0.9 kJ/mol from the main method on average (1.3% of their free energies' mean size).", "runs": "The runs below include those on rival forms, whose warnings needn't apply to the forms that are used."}, "results": [{"model": "with 12 outer waters", "equation": "[B(C₆H₆O₇)(OH)(H₂O)] ⇌ [B(C₆H₅O₇)(OH)]⁻ + H₂O + H⁺", "known_error": "Against 183 pKa values of complexes and oxoacids that were measured, or follow from measured constants, ωB97M-V's values with 12 outer waters were 1.6 powers of ten off on average (26% of their mean size), with a mean error of −0.3. The other methods' average misses were: PBE0-D3(BJ) 2.2, r²SCAN-D4 2.6, CCSD(T) 2.1 (on 81). Between like-charged cases that differ only in the ion or the ligand, the 1548 changes were off by 55% of their measured mean size, and 90% of the 1221 of a power of ten or more had the right sign. Within one oxidation state, the 563 changes were off by 80% of their measured mean size, and 85% of the 362 of a power of ten or more had the right sign. The check of ωB97M-V, whose marks were 2 powers of ten, 50% and 85%, was missed. For the 50 with this case's charges, the mean error was −1.0, with a standard deviation of 2.2. For the 13 with this ligand, the mean error was −0.9, with a standard deviation of 1.4. Too few have this ion to give an error for those.", "scatter": "Independent searches of one solute's outer waters scatter by about 6 kJ/mol, which here is a standard deviation of about 1.4 in the value.", "pKa": {"ωB97M-V": 2.1, "PBE0-D3(BJ)": 2.0, "r²SCAN-D4": 2.5, "CCSD(T)": 1.7}, "agreement": "The 4 methods agree in sign, and span 0.8, or 38% of ωB97M-V's value. They share the structures and the model of the water, whose errors aren't in that spread."}, {"model": "with no outer waters", "equation": "[B(C₆H₆O₇)(OH)(H₂O)] ⇌ [B(C₆H₅O₇)(OH)]⁻ + H₂O + H⁺", "known_error": "Against 184 pKa values of complexes and oxoacids that were measured, or follow from measured constants, ωB97M-V's values with no outer waters were 3.7 powers of ten off on average (61% of their mean size), with a mean error of −1.6. The other methods' average misses were: PBE0-D3(BJ) 3.7, r²SCAN-D4 3.6, LC-ωPBE-D3(BJ) 3.8, CCSD(T) 4.3 (on 98). Between like-charged cases that differ only in the ion or the ligand, the 1583 changes were off by 91% of their measured mean size, and 87% of the 1256 of a power of ten or more had the right sign. Within one oxidation state, the 564 changes were off by 118% of their measured mean size, and 85% of the 363 of a power of ten or more had the right sign. The check of ωB97M-V, whose marks were 2 powers of ten, 50% and 85%, was missed. For the 51 with this case's charges, the mean error was −1.4, with a standard deviation of 3.9. For the 13 with this ligand, the mean error was −1.4, with a standard deviation of 2.1. Too few have this ion to give an error for those.", "pKa": {"ωB97M-V": -6.1, "PBE0-D3(BJ)": -3.3, "r²SCAN-D4": -4.0, "LC-ωPBE-D3(BJ)": -4.2, "CCSD(T)": -4.8}, "agreement": "The 5 methods agree in sign, and span 2.8, or 46% of ωB97M-V's value. They share the structures and the model of the water, whose errors aren't in that spread.", "in_another_continuum": {"ωB97M-V in C-PCM": -7.2}}], "free_energy's_parts_kJ_per_mol": {"ωB97M-V energy in a vacuum": 1288.1, "ωB97M-V SMD solvation": -129.1, "the protons' cited hydration": -1112.5, "B3LYP-D4 nuclear motion, with spin and symmetry": -81.1, "total with no outer waters": -34.7, "ωB97M-V change to the model with outer waters": 46.7, "total with 12 outer waters": 12.0}, "species": [{"species": "[B(C₆H₆O₇)(OH)(H₂O)]", "spin": "singlet", "coordination_number": 4, "shape": "tetrahedral", "bonds_to_the_centre": [{"donor": "alcohol O of C₆H₆O₇", "B3LYP-D4_lengths_Å": [1.454], "ωB97M-V_bond_orders": [0.77]}, {"donor": "carboxyl O (like atom 2) of C₆H₆O₇", "B3LYP-D4_lengths_Å": [1.487], "ωB97M-V_bond_orders": [0.7]}, {"donor": "OH", "B3LYP-D4_lengths_Å": [1.399], "ωB97M-V_bond_orders": [0.94]}, {"donor": "H₂O", "B3LYP-D4_lengths_Å": [1.583], "ωB97M-V_bond_orders": [0.55]}], "ωB97M-V_charges_e": {"B": 0.93, "C₆H₆O₇": -0.86, "OH": -0.35, "H₂O": 0.28}, "the_ligands'_movable_protons_are_on": {"carboxyl O (like atom 4)": 2}, "most_positive_proton": {"on": "O", "ωB97M-V_charge_e": 0.454, "B3LYP-D4_bond_length_Å": 0.974}, "ωB97M-V_levels_eV": {"highest filled": -10.483, "lowest empty": 0.648}, "ωB97M-V_dipole_D": 10.62, "ωB97M-V_SMD_solvation_energy_kJ_per_mol": -142.1, "CCSD_T1_diagnostic": 0.0148, "B3LYP-D4_zero_point_energy_kJ_per_mol": 463.7, "symmetry_number": 0.5, "searched": {"relaxations by the learned potential": 308, "constitutions ranked by DFT": 22, "forms that DFT began to relax": 9}, "other_forms": [{"form": "[B(C₆H₆O₇)(OH)]", "spin": "singlet", "shape": "trigonal planar", "donors": {"alcohol O of C₆H₆O₇": 1, "carboxyl O (like atom 2) of C₆H₆O₇": 1, "OH": 1}, "the_ligands'_movable_protons_are_on": {"carboxyl O (like atom 4)": 2}, "free_energy_above_it_with_no_outer_waters_kJ_per_mol": {"ωB97M-V": -14.9, "PBE0-D3(BJ)": -6.3, "r²SCAN-D4": -8.8, "LC-ωPBE-D3(BJ)": -9.1}}], "B3LYP-D4_harmonic_wavenumbers_cm⁻¹": "16i 48 60 72 90 111 115 164 190 225 263 277 297 347 364 373 406 448 482 489 535 565 586 593 632 641 670 713 730 770 794 832 842 876 893 916 935 946 963 1056 1059 1091 1120 1151 1187 1238 1268 1284 1289 1316 1323 1362 1375 1409 1416 1438 1609 1725 1758 1785 3060 3066 3085 3122 3159 3263 3684 3735 3827", "B3LYP-D4_atoms_Å": "B 0.000 0.000 0.000; O 0.322 1.134 0.850; C 0.772 2.236 0.070; C -0.074 3.491 0.302; C -1.546 3.416 -0.018; O -2.187 2.419 -0.329; O -2.122 4.606 0.077; C 2.256 2.527 0.396; C 2.570 2.703 1.871; O 1.953 1.886 2.719; O 3.387 3.509 2.279; C 0.699 1.718 -1.379; O 0.346 0.447 -1.375; O 0.954 2.363 -2.375; H 0.345 4.327 -0.277; H 0.003 3.789 1.361; H 2.602 3.416 -0.145; H 2.864 1.669 0.062; O 0.526 -1.251 0.341; O -1.579 -0.105 -0.064; H -3.079 4.533 -0.109; H 1.283 1.340 2.223; H 0.749 -1.322 1.279; H -1.947 0.829 -0.141; H -1.974 -0.527 0.720", "forms_compared_with_outer_waters": {"about": "Each is from its own search, and as DFT left it. Their free energies are by ωB97M-V and the learned potential's vibrations, and are unsure by about 10 kJ/mol. ", "forms": [{"form": "[B(C₆H₆O₇)(OH)(H₂O)]", "spin": "singlet", "shape": "tetrahedral", "donors": {"alcohol O of C₆H₆O₇": 1, "carboxyl O (like atom 2) of C₆H₆O₇": 1, "OH": 1, "H₂O": 1}, "the_ligands'_movable_protons_are_on": {"carboxyl O (like atom 4)": 2}, "free_energy_kJ_per_mol": 0}, {"form": "[B(C₆H₆O₇)(OH)]", "spin": "singlet", "shape": "trigonal planar", "donors": {"alcohol O of C₆H₆O₇": 1, "carboxyl O (like atom 2) of C₆H₆O₇": 1, "OH": 1}, "the_ligands'_movable_protons_are_on": {"carboxyl O (like atom 4)": 2}, "free_energy_kJ_per_mol": 5}]}, "its_clusters_with_outer_waters": [{"hydrogen_bonds_given_to_the_outer_waters": 4, "hydrogen_bonds_taken_from_them": 5, "ωB97M-V_charge_on_them_e": 0.23, "B3LYP-D4_bonds_to_the_centre_Å": {"alcohol O of C₆H₆O₇": [1.463], "carboxyl O (like atom 2) of C₆H₆O₇": [1.517], "OH": [1.413], "H₂O": [1.516]}, "ωB97M-V_chemical_potential_less_that_with_no_outer_waters_kJ_per_mol": -26.0}], "the_first_cluster's_B3LYP-D4_atoms_Å": "B 0.000 0.000 0.000; O 0.278 1.326 0.554; C 1.122 2.083 -0.290; C 0.480 3.417 -0.686; C -0.959 3.341 -1.135; O -1.484 2.355 -1.652; O -1.608 4.466 -0.938; C 2.505 2.309 0.382; C 2.423 3.106 1.666; O 2.314 2.446 2.803; O 2.457 4.331 1.681; C 1.384 1.148 -1.487; O 0.867 -0.033 -1.244; O 2.017 1.440 -2.485; H 1.058 3.869 -1.509; H 0.532 4.122 0.152; H 3.144 2.867 -0.315; H 2.958 1.329 0.580; O 0.204 -1.071 0.898; O -1.409 -0.079 -0.554; H -2.614 4.382 -1.142; H 2.171 1.444 2.740; H 0.818 -0.800 1.619; H -1.610 0.761 -1.038; H -2.234 -0.354 0.059; O -4.012 1.438 2.216; H -3.055 1.707 2.308; H -4.319 1.253 3.117; O -0.432 0.867 4.429; H -0.865 1.409 3.723; H -1.070 0.139 4.627; O 0.478 5.424 3.463; H 0.475 4.724 4.152; H 1.214 5.156 2.876; O -1.732 -2.368 2.295; H -0.987 -1.965 1.777; H -1.664 -3.327 2.170; O 1.653 -0.051 3.017; H 2.253 -0.588 3.557; H 0.885 0.197 3.611; O -4.159 4.357 -1.161; H -4.362 4.239 -0.192; H -4.489 3.555 -1.595; O -3.373 -0.792 0.800; H -3.683 -0.031 1.355; H -2.965 -1.441 1.421; O 0.948 3.233 5.213; H 0.354 2.456 5.179; H 1.602 3.028 4.518; O -1.488 2.278 2.355; H -0.863 1.984 1.649; H -1.575 3.256 2.250; O -4.470 4.142 1.520; H -4.431 3.190 1.763; H -3.603 4.495 1.807; O -1.762 4.987 1.974; H -0.956 5.234 2.499; H -1.510 5.058 1.037; O -2.190 -1.219 4.749; H -1.961 -1.834 5.461; H -2.008 -1.711 3.912"}, {"species": "[B(C₆H₅O₇)(OH)]⁻", "spin": "singlet", "coordination_number": 4, "shape": "tetrahedral", "bonds_to_the_centre": [{"donor": "alcohol O of C₆H₅O₇", "B3LYP-D4_lengths_Å": [1.47], "ωB97M-V_bond_orders": [0.72]}, {"donor": "carboxyl O (like atom 4) of C₆H₅O₇", "B3LYP-D4_lengths_Å": [1.503], "ωB97M-V_bond_orders": [0.68]}, {"donor": "carboxyl O (like atom 2) of C₆H₅O₇", "B3LYP-D4_lengths_Å": [1.543], "ωB97M-V_bond_orders": [0.62]}, {"donor": "OH", "B3LYP-D4_lengths_Å": [1.4], "ωB97M-V_bond_orders": [0.93]}], "ωB97M-V_charges_e": {"B": 0.91, "C₆H₅O₇": -1.55, "OH": -0.36}, "the_ligands'_movable_protons_are_on": {"carboxyl O (like atom 4)": 1}, "most_positive_proton": {"on": "O", "ωB97M-V_charge_e": 0.408, "B3LYP-D4_bond_length_Å": 0.968}, "ωB97M-V_levels_eV": {"highest filled": -10.137, "lowest empty": 0.786}, "ωB97M-V_dipole_D": 5.2, "ωB97M-V_SMD_solvation_energy_kJ_per_mol": -240.5, "CCSD_T1_diagnostic": 0.0156, "B3LYP-D4_zero_point_energy_kJ_per_mol": 364.8, "symmetry_number": 0.5, "searched": {"relaxations by the learned potential": 308, "constitutions ranked by DFT": 31, "forms that DFT began to relax": 9}, "other_forms": [{"form": "[B(C₆H₅O₇)(OH)]⁻", "spin": "singlet", "shape": "tetrahedral", "donors": {"alcohol O of C₆H₅O₇": 1, "carboxyl O (like atom 4) of C₆H₅O₇": 2, "OH": 1}, "the_ligands'_movable_protons_are_on": {"carboxyl O (like atom 2)": 1}, "free_energy_above_it_with_no_outer_waters_kJ_per_mol": {"ωB97M-V": 6.6, "PBE0-D3(BJ)": 7.1, "r²SCAN-D4": 6.9, "LC-ωPBE-D3(BJ)": 7.3}}, {"form": "[B(C₆H₆O₇)(OH)₂]⁻", "spin": "singlet", "shape": "tetrahedral", "donors": {"alcohol O of C₆H₆O₇": 1, "carboxyl O (like atom 4) of C₆H₆O₇": 1, "OH": 2}, "the_ligands'_movable_protons_are_on": {"carboxyl O (like atom 4)": 1, "carboxyl O (like atom 2)": 1}, "free_energy_above_it_with_no_outer_waters_kJ_per_mol": {"ωB97M-V": 30.0, "PBE0-D3(BJ)": 27.5, "r²SCAN-D4": 23.1, "LC-ωPBE-D3(BJ)": 32.5}}], "B3LYP-D4_harmonic_wavenumbers_cm⁻¹": "63 79 87 120 143 209 220 264 289 303 333 352 421 438 478 531 549 565 584 618 637 666 712 744 798 830 842 877 886 903 910 942 977 1055 1080 1101 1184 1202 1231 1261 1289 1299 1334 1352 1361 1390 1397 1427 1712 1754 1770 3062 3068 3130 3151 3189 3823", "B3LYP-D4_atoms_Å": "B 0.000 0.000 0.000; O 0.608 -0.657 1.166; C 2.010 -0.538 0.895; C 2.403 0.928 1.147; C 1.391 1.932 0.604; O 0.261 1.476 0.100; O 1.614 3.135 0.656; C 2.823 -1.519 1.732; C 2.381 -2.969 1.648; O 1.080 -3.195 1.490; O 3.157 -3.902 1.759; C 2.071 -0.810 -0.628; O 0.899 -0.518 -1.142; O 3.041 -1.201 -1.252; H 2.461 1.097 2.234; H 3.391 1.165 0.725; H 2.734 -1.225 2.792; H 3.884 -1.458 1.461; O -1.370 -0.197 -0.212; H -1.596 -1.133 -0.307; H 0.598 -2.326 1.391", "forms_compared_with_outer_waters": {"about": "Each is from its own search, and as DFT left it. Their free energies are by ωB97M-V and the learned potential's vibrations, and are unsure by about 10 kJ/mol. ", "forms": [{"form": "[B(C₆H₅O₇)(OH)]⁻", "spin": "singlet", "shape": "tetrahedral", "donors": {"alcohol O of C₆H₅O₇": 1, "carboxyl O (like atom 4) of C₆H₅O₇": 1, "carboxyl O (like atom 2) of C₆H₅O₇": 1, "OH": 1}, "the_ligands'_movable_protons_are_on": {"carboxyl O (like atom 4)": 1}, "free_energy_kJ_per_mol": 0}, {"form": "[B(C₆H₅O₇)(OH)]⁻", "spin": "singlet", "shape": "tetrahedral", "donors": {"alcohol O of C₆H₅O₇": 1, "carboxyl O (like atom 4) of C₆H₅O₇": 2, "OH": 1}, "the_ligands'_movable_protons_are_on": {"carboxyl O (like atom 2)": 1}, "free_energy_kJ_per_mol": 12}]}, "its_clusters_with_outer_waters": [{"hydrogen_bonds_given_to_the_outer_waters": 1, "hydrogen_bonds_taken_from_them": 6, "ωB97M-V_charge_on_them_e": -0.19, "B3LYP-D4_bonds_to_the_centre_Å": {"alcohol O of C₆H₅O₇": [1.461], "carboxyl O (like atom 4) of C₆H₅O₇": [1.502], "carboxyl O (like atom 2) of C₆H₅O₇": [1.546], "OH": [1.401]}, "ωB97M-V_chemical_potential_less_that_with_no_outer_waters_kJ_per_mol": 4.6}], "the_first_cluster's_B3LYP-D4_atoms_Å": "B 0.000 0.000 0.000; O 0.409 -1.167 0.778; C 1.839 -1.080 0.736; C 2.263 0.047 1.694; C 1.368 1.276 1.594; O 0.341 1.239 0.778; O 1.584 2.277 2.272; C 2.476 -2.425 1.069; C 2.021 -3.565 0.180; O 0.748 -3.550 -0.212; O 2.754 -4.477 -0.163; C 2.091 -0.627 -0.723; O 1.014 -0.033 -1.166; O 3.122 -0.791 -1.357; H 2.192 -0.319 2.731; H 3.305 0.357 1.526; H 2.202 -2.690 2.105; H 3.569 -2.354 1.019; O -1.339 0.066 -0.406; H -1.766 -0.826 -0.527; H 0.297 -2.728 0.132; O -3.150 3.951 -0.979; H -2.319 4.462 -0.840; H -3.096 3.239 -0.300; O -2.473 -2.316 -0.878; H -3.426 -2.329 -0.705; H -2.386 -2.300 -1.868; O -1.594 0.664 -3.134; H -1.483 0.570 -2.162; H -2.241 1.403 -3.259; O 0.717 0.990 -4.531; H 0.450 1.085 -5.458; H -0.132 0.894 -4.026; O -0.850 3.826 2.045; H -0.004 3.342 2.151; H -1.492 3.143 1.751; O -3.281 2.791 -3.424; H -4.211 2.553 -3.557; H -3.252 3.231 -2.532; O -2.732 2.002 0.960; H -2.283 1.246 0.508; H -3.450 1.614 1.481; O 0.555 -3.144 -3.211; H 1.193 -2.444 -3.512; H 0.578 -3.105 -2.239; O 2.287 -1.213 -4.044; H 1.727 -0.425 -4.253; H 2.708 -0.987 -3.189; O -1.988 -2.069 -3.544; H -1.071 -2.432 -3.515; H -1.879 -1.091 -3.514; O -0.773 5.252 -0.301; H -0.716 4.762 0.560; H -0.027 4.924 -0.825; O 2.151 -5.488 -2.823; H 1.595 -4.731 -3.102; H 2.369 -5.271 -1.896"}], "run_times": ["a search by a learned potential (OrbMol-v2, with a cheap continuum), with single points and forces by B3LYP-D4 in C-PCM water in PySCF, 2 runs (27 to 28 atoms): 688 to 773 s each on 16 vCPUs (AMD EPYC, Intel Xeon).", "relaxation of the likeliest forms by B3LYP-D4 in C-PCM water, in PySCF, 2 runs (24 to 25 atoms): 577 to 747 s each on 8 vCPUs (AMD EPYC).", "a search by a learned potential (OrbMol-v2, with a cheap continuum), with single points by B3LYP-D4 in C-PCM water in PySCF (3 atoms): 18 s on 8 vCPUs (AMD EPYC).", "relaxation of the likeliest forms by B3LYP-D4 in C-PCM water, in PySCF (3 atoms): 17 s on 4 vCPUs (AMD EPYC).", "vibrations by B3LYP-D4 in C-PCM water, in PySCF (3 atoms): 5 s on 4 vCPUs (AMD EPYC).", "def2-TZVPD single points in PySCF, in four functionals in SMD water, and in ωB97M-V also in C-PCM and a vacuum, 6 runs (3 to 22 atoms): 11 to 1,137 s each on 4 vCPUs (AMD EPYC).", "def2-TZVPD single points in PySCF, in four functionals in SMD water, and in ωB97M-V also in C-PCM and a vacuum, 3 runs (24 to 25 atoms): 590 to 685 s each on 8 vCPUs (AMD EPYC).", "vibrations by B3LYP-D4 in C-PCM water, in PySCF, 5 runs (21 to 25 atoms): 449 to 733 s each on 16 vCPUs (AMD EPYC, Intel Xeon).", "a search of outer waters by a learned potential (OrbMol-v2, with a cheap continuum), 4 runs (57 to 61 atoms): 731 to 1,958 s each on 32 vCPUs (AMD EPYC, Intel Xeon).", "relaxation with outer waters by B3LYP-D4 in C-PCM water, in PySCF, 3 runs (57 to 58 atoms): 871 to 1,429 s each on 16 vCPUs (AMD EPYC, Intel Xeon).", "def2-TZVPD single points in PySCF, in three functionals in SMD water, 4 runs (57 to 61 atoms): 868 to 1,323 s each on 32 vCPUs (AMD EPYC, Intel Xeon).", "relaxation with outer waters by B3LYP-D4 in C-PCM water, in PySCF (61 atoms): 531 s on 32 vCPUs (AMD EPYC).", "vibrations with outer waters by B3LYP-D4 in C-PCM water, in PySCF, 6 runs (57 to 61 atoms): 2,063 to 2,927 s each on 32 vCPUs (AMD EPYC, Intel Xeon)."]}